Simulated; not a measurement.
{"formula": "CoAs2", "space_group": "P2_1/c", "property": "electronic permittivity and Born charges", "method": {"name": "HSE06 perturbation theory, with the ions held, on the structure from r²SCAN", "program": "dft", "known_error": "In our tests of HSE06 on 19 crystals without moments, the electronic permittivity was typically 2% from the measured one, and at worst 35% too low."}, "notes": ["The structure's stability wasn't tested in HSE06."], "caution": "Some of these results are doubtful; see the notes after them.", "values": {"electronic_permittivity": null, "refractive_index": null, "principal_refractive_indices": null, "birefringence": null, "reflectance_below_the_gap": null, "electronic_polarisability_Å3_per_formula_unit": null, "electronic_permittivity_tensor": null, "born_charges_e": null}, "structure": {"cell": {"a": 5.886, "b": 5.847, "c": 5.937, "beta": 115.78}, "sites": [["Co", "4e", 0.2286, 0.0012, 0.2157], ["As", "4e", 0.1571, 0.1344, 0.8259], ["As", "4e", 0.3459, 0.6324, 0.1335]], "relaxed_in": "r²SCAN", "starting_structure": "a measured one from the Crystallography Open Database"}, "ground_state": {"method": "r²SCAN", "program": "dft", "energy_above_hull_meV_per_atom": 0, "magnetic_order": "none"}, "notes_on_the_results": {"notes": ["The numbers that follow are only as calculated, and are too unsure to count as results. The response to a field didn't converge with the k-points of our usual mesh, and no finer one was run.", "Electronic permittivity ε∞, with the ions held: 19.76 along b, and from 21.43 to 24.28 in the plane of a and c, with a mean of 21.82. Well below the gap and above the vibrations, the mean gives a refractive index of 4.671, and the birefringence is 0.483.", "Born charges in e, as means over directions: Co −4.78 (principal values −5.79, −4.91 and −3.65), As1 +2.87 (principal values +2.04, +2.95 and +3.60), As2 +1.91 (principal values +1.46, +2.00 and +2.28).", "Where the gap without exact exchange is narrow or closed, as it is here, HSE06's electronic permittivity can be far off.", "The remaining notes are on the crystal's structure and ground state.", "In r²SCAN, a gap as narrow as this crystal's is often half the real one, or less."]}, "run_times": {"this_property": ["HSE06 single point (12 atoms, 48 k-points): 27 s on 16 vCPUs (AMD EPYC).", "HSE06 DFPT permittivity and Born charges with their ground state (12 atoms, 48 k-points): 39 min on 16 vCPUs (AMD EPYC).", "Together these used 11 vCPU-hours."]}}